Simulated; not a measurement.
{"formula": "Rb2K2V2O7", "space_group": "C2/m", "property": "orbital make-up of the electronic states", "method": {"name": "r²SCAN, with Löwdin's projections of the states", "program": "our DFT code", "known_error": "In our tests on 61 crystals, our DFT code and VASP agreed within 0.05 eV on a centre and 1 point on a share nine times in ten, but another choice of orbitals often changes a share by 10 to 60% of itself, and typically moves a centre by 0.1 eV, or by 0.3 for an early metal's d and 0.7 for a metal's p."}, "notes": ["Our DFT code projects the states on free atoms' orbitals, made orthogonal by Löwdin's method, and our own script averages over energy, so counts and shares are approximate.", "A shell's centre is the mean energy of the middle 80% of its filled states, over all its element's atoms, and its marks are the means around their 10% and 90% points. Its count includes its share of the bonds, so a formally empty shell has one too.", "What a shell has below the lowest energy that is counted, as in the 2s bands of N, O and F, is left out, so its count can be short.", "Energies are from the valence-band top, and states are counted down to −12 eV, or −17 for Rb 4p and K 3p. A shell may have gaps between its marks, so its centre is a mean and needn't be a level. Weight in a distant band can pull a mark far out, and the centre too.", "The shares of the highest filled and the lowest empty state are means over any states that are degenerate with them. Those within 0.3 eV can differ, since a flatter band nearby can outweigh that state.", "The rest of the states lies in shells that aren't named, such as most elements' outer s, or in no orbital, as between the atoms. Most metals' empty p shells aren't projected on, so their neighbours' counts and shares take in part of that weight.", "These states are calculated without spin–orbit coupling, which would split Rb 4p.", "The remaining notes are on the crystal's structure and ground state.", "In a chromate or an alkali metal's vanadate, the gap in r²SCAN can be too wide, as four were by 15 to 23% in our tests."], "values": {"filled_shells": {"Rb 4p": {"electrons_per_atom": 6.0, "centre_eV": -8.74, "lower_mark_eV": -8.9, "upper_mark_eV": -8.7}, "K 3p": {"electrons_per_atom": 6.0, "centre_eV": -11.45, "lower_mark_eV": -11.7, "upper_mark_eV": -11.2}, "V 3d": {"electrons_per_atom": 3.0, "centre_eV": -2.58, "lower_mark_eV": -3.6, "upper_mark_eV": -1.9}, "O 2p": {"electrons_per_atom": 4.9, "centre_eV": -1.54, "lower_mark_eV": -3.1, "upper_mark_eV": -0.2}}, "shares_within_0.3_eV_of_the_valence_band_top_percent": {"O 2p": 98, "the rest": 2}, "shares_within_0.3_eV_of_the_conduction_band_bottom_percent": {"V 3d": 68, "O 2p": 26, "the rest": 6}, "shares_of_the_highest_filled_state_percent": {"O 2p": 99, "the rest": 1}, "shares_of_the_lowest_empty_state_percent": {"V 3d": 68, "O 2p": 22, "the rest": 10}}, "structure": {"cell": {"a": 10.415, "b": 6.255, "c": 7.39, "beta": 102.14}, "sites": [["Rb", "4i", 0.3271, 0, 0.2976], ["K", "2a", 0, 0, 0], ["K", "2c", 0, 0, 0.5], ["V", "4i", 0.3656, 0, 0.7991], ["O", "2b", 0, 0.5, 0], ["O", "4i", 0.2164, 0, 0.8531], ["O", "8j", 0.1139, 0.2799, 0.3227]], "relaxed_in": "r²SCAN", "starting_structure": "a calculated one, made by putting other elements into a structure from the Materials Project or the Crystallography Open Database and relaxing it with the learned potential PET-OMat"}, "ground_state": {"method": "r²SCAN", "program": "our DFT code", "energy_above_hull_meV_per_atom": 0, "magnetic_order": "none"}, "notes_on_the_results": {"notes": ["The highest energy at which Rb 4p holds most of the states is −8.63 eV, and the next band begins 4.60 eV above that. The highest energy at which K 3p holds most of the states is −11.13 eV, and the next band begins 2.15 eV above that."]}, "run_times": {"this_property": ["Our DFT code, r²SCAN single point with density of states (13 atoms, 100 k-points, 968-point k-mesh for the density of states): 19 s on 16 vCPUs (AMD EPYC)."]}}